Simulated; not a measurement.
{"formula": "RbNa2Ag3Sb2", "space_group": "R-3m", "property": "band gap under pressure", "method": {"name": "r²SCAN+rVV10, from cells of slightly less and more volume with the shape and atoms relaxed, at 0 K", "program": "dft", "known_error": "In our tests of r²SCAN on nine mostly stiff crystals without moments, the gap's dE/d ln V was on average 1.0 eV from the measured one and its dE/dP 7 meV per GPa, though a soft crystal's error per GPa can be many times that."}, "notes": ["The slopes leave out spin–orbit coupling, which can change them.", "The remaining notes are on the crystal's structure and ground state.", "Without spin–orbit coupling, a narrow gap in r²SCAN+rVV10 of a compound of Sb, Te, Hg or Tl can be too wide as well as too narrow.", "With spin–orbit coupling a gap in r²SCAN+rVV10 is usually too narrow, so it needn't be nearer the real one than the gap without."], "values": {"gap_slope_with_pressure_meV_per_GPa": -91.0, "gap_slope_with_log_volume_eV": 2.5, "least_direct_gap_slope_with_log_volume_eV": 2.5, "hydrostatic_bulk_modulus_GPa": 27.5}, "structure": {"cell": {"a": 5.804, "c": 22.419}, "sites": [["Rb", "3a", 0, 0, 0], ["Na", "6c", 0, 0, 0.4156], ["Ag", "9d", 0.5, 0, 0.5], ["Sb", "6c", 0, 0, 0.2623]], "relaxed_in": "r²SCAN+rVV10", "starting_structure": "a calculated one, made by putting other elements into a structure from the Materials Project or the Crystallography Open Database and relaxing it with the learned potential PET-OMat"}, "ground_state": {"method": "r²SCAN+rVV10", "program": "dft", "energy_above_hull_meV_per_atom": 0, "band_gap_eV": 0.75, "band_gap_with_spin_orbit_eV": 0.6, "magnetic_order": "none"}, "notes_on_the_results": {"notes": ["With 2% less and more volume (steps of 0.02 in ln V), and the shape and atoms relaxed, the pressure changes by +0.58 and −0.52 GPa, which is a bulk modulus of 27.5 GPa. Each 1% of volume changes a by 0.23% and c by 0.53%.", "The r²SCAN+rVV10 gap changes by −49 meV when squeezed and by +50 meV when stretched, so dE/d ln V is 2.50 eV and dE/dP is −91.0 meV per GPa.", "The gap stays direct, so the least direct gap has nearly the same slope."]}, "run_times": {"this_property": ["r²SCAN+rVV10 relaxation in a fixed cell, 5 runs (8 atoms, 196 k-points): from 8 s (4 steps) to 28 s (3 steps) on 16 vCPUs (Intel Xeon), summing to 72 s.", "r²SCAN+rVV10 single point with band energies, 3 runs (8 atoms, bands at 26 k-points): from 9 s (128 k-points) to 15 s (108 k-points) on 4 vCPUs (Intel Xeon), summing to 33 s.", "Together these used 21 vCPU-minutes."]}}